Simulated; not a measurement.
{"fragment": "AlF3", "formula": "AlF3", "face": "Rh(111)", "about": "Part of a network of reactions for the thermal atomic layer deposition of Rh on itself. The slab was cut from the crystal at rev-vdW-DF2's lattice (a = 3.811 Å), and is 6.6 Å thick, with its lowest 50% of atoms held. In rev-vdW-DF2's tests of this slab with Cl, CO and an adatom, a finer k-mesh than the energies' moved an energy of adsorption by up to 0.01 eV (0.6%), a wider cell (where the site was the same) by 0.04 eV (2.1%), and more held layers by 0.06 eV (3.0%), where the percentages are of those energies' mean size. The clean slab has no moment in rev-vdW-DF2, but r²SCAN+rVV10 has a magnetic state that is 3 meV an atom lower, which isn't used.", "method": "Plane-wave PAW DFT. rev-vdW-DF2 made the structures and vibrations, from starts that learned potentials proposed, and r²SCAN+rVV10, optB88-vdW and RPBE are single points on those structures. optB88-vdW is close kin to rev-vdW-DF2, so their agreement shows little, and RPBE has no dispersion, so it binds large fragments too weakly. A star marks what is adsorbed. Each fragment is alone in its cell on a clean face, where a film that grows is crowded and rough. Energies are electronic, with no zero-point energy unless they say so. The slab is Rh64, with its lowest 32 atoms held, in a cell of 1.01 nm² by 22.5 Å, with a dipole correction. Its k-mesh is 2×2 shifted for structures and 3×3 shifted for energies, which are extrapolated from a Gaussian smearing of 0.2 eV. Each energy had a search for lower electronic states. rev-vdW-DF2's also tested for a magnet, and the other methods have spin only where it found one. Free molecules and solids were relaxed in rev-vdW-DF2 too, in cells and meshes of their own, and each method has one cutoff for them and the slab. Atoms count as bonded within 1.22 times the sum of their covalent radii plus 0.1 Å, and hollows of different stacking aren't told apart. Wavenumbers are with the slab held still, so by the reduced mass the stretch of a bond to one of its atoms is too low, by up to about half where that atom is much the lighter.", "search": "The learned potential PET-MAD relaxed 112 starts, which were made by docking it at random sites. It then tried 64 changes to the lowest. Another learned potential relaxed 144 more starts. DFT relaxed 5 of the proposed structures.", "known_errors": ["Against 9 binding energies of H, O and small molecules on Ru, Rh and Ir, derived from measurements, the mean absolute error was 0.33 eV (29% of the mean size) in rev-vdW-DF2, 0.49 (43%) in r²SCAN+rVV10, 0.33 (29%) in optB88-vdW and 0.29 (25%) in RPBE. In rev-vdW-DF2, all of them were too strong. RPBE's error is mostly that of NH₃ and two alkanes, which it binds too weakly or not at all. In rev-vdW-DF2, 7 differences between them of over 0.2 eV (0.61 on average) were 25% off, and 100% had the right sign. So rev-vdW-DF2 missed our pass mark (0.2 eV and 25%, with differences under 50% off and 85% right in sign). Trends between faces are barely tested. No measured case had a halogen, a precursor or a large ligand, or was on Mo or a compound.", "In all 26 whole reactions that were checked against tabulated enthalpies (of metal halides, carbonyls and RuO₄), all four methods put the way from the gaseous precursor to the film too far uphill, by a mean 1.6 to 1.9 eV a molecule (47% to 57% of the mean size). Their spread doesn't show this error, and how it's shared among the steps is unknown.", "A random 75 early fragments were searched again, about three times as hard and from another seed. In rev-vdW-DF2 that found a state over 0.1 eV lower (3% of a mean formation energy) in 6 of them, by at most 0.8 eV. The larger ones among them had had about 50 to 65 starts on PET-MAD, where later ones have 112."], "adsorption_energy_eV": {"reaction": "AlF3(g) → AlF3*", "rev-vdW-DF2": -1.26, "r²SCAN+rVV10": -1.69, "optB88-vdW": -1.32, "RPBE": -0.56, "range": "1.13 eV, 94% of their mean size (0.43 eV without RPBE)", "signs": "agree"}, "formation_energy_eV": {"reaction": "Al(solid) + 3 HF(g) → AlF3* + 1.5 H2(g)", "rev-vdW-DF2": -4.98, "r²SCAN+rVV10": -5.48, "optB88-vdW": -5.39, "RPBE": -4.07, "range": "1.41 eV, 28% of their mean size (0.50 eV without RPBE)", "signs": "agree"}, "desorption": {"about": "Whole, by detailed balance with an ideal gas, assuming that every collision sticks with no barrier, on 15 sites a nm². It may react sooner. The adsorbate's atoms vibrate harmonically on a rigid slab, with imaginary modes and those under 50 cm⁻¹ raised to that, which understates the entropy of what is loosely bound.", "°C": [200, 300, 400], "rev-vdW-DF2_zero_point_change_on_adsorbing_eV": 0.01, "free_energy_of_adsorption_at_10_Pa_eV": {"rev-vdW-DF2": [-0.07, 0.17, 0.4], "r²SCAN+rVV10": [-0.5, -0.26, -0.03], "optB88-vdW": [-0.13, 0.11, 0.34], "RPBE": [0.64, 0.87, 1.11]}, "log10_rate_constant_per_s": {"rev-vdW-DF2": [3.2, 5.4, 6.9], "r²SCAN+rVV10": [-1.4, 1.6, 3.7], "optB88-vdW": [2.6, 4.9, 6.4], "RPBE": [10.7, 11.6, 12.2], "range": [12.1, 10.0, 8.5], "range_without_RPBE": [4.6, 3.8, 3.2]}}, "in_rev-vdW-DF2": {"bonded": "Al to 3 Rh; F to 1 Rh (×2)", "bonds_to_the_slab_Å": {"Al1–Rh(s)": [2.55, 2.92, 2.92], "F2–Rh(s)": [2.31], "F3–Rh(s)": [2.31]}, "own_bonds_Å": {"Al1–F2": 1.73, "Al1–F3": 1.73, "Al1–F4": 1.66}, "bader_charge_e": -0.06, "bader_charges_e": {"Al1": 2.45, "F2": -0.82, "F3": -0.82, "F4": -0.86}, "work_function_eV": {"clean": 5.43, "with_it": 6.23}, "d_band_centre_of_the_bonded_atoms_when_clean_eV": -1.77, "largest_move_of_a_slab_atom_Å": 0.05, "wavenumbers_cm-1": "50 71 76 91 148 170 208 236 333 578 668 829", "structure_Å": "Al1 0.00 0.00 2.30; F2 -0.24 1.71 2.34; F3 -1.60 -0.65 2.34; F4 1.01 -0.58 3.48; Rh(s) 0.98 -0.57 0.02; Rh(s) -0.38 1.81 0.04; Rh(s) -1.76 -0.57 0.04"}, "run_times": ["a search for a fragment's poses with the learned potential PET-MAD (68 atoms): 431 s on 16 vCPUs (AMD EPYC).", "relaxations with a learned potential, and not DFT (68 atoms): 16 s on one shared H100.", "rev-vdW-DF2 relaxation of a slab, 6 runs (64 to 68 atoms): 27 to 81 s each on 16 vCPUs (AMD EPYC).", "rev-vdW-DF2 single point on a slab, with a search for lower electronic states, 3 runs (64 to 68 atoms): 21 to 475 s each on 16 vCPUs (AMD EPYC).", "r²SCAN+rVV10 single point on a slab, with a search for lower electronic states, 2 runs (64 to 68 atoms): 103 to 167 s each on 16 vCPUs (AMD EPYC, Intel Xeon).", "optB88-vdW single point on a slab, with a search for lower electronic states, 2 runs (64 to 68 atoms): 43 to 50 s each on 16 vCPUs (AMD EPYC).", "RPBE single point on a slab, with a search for lower electronic states, 2 runs (64 to 68 atoms): 26 to 52 s each on 16 vCPUs (AMD EPYC, Intel Xeon).", "rev-vdW-DF2 force constants of an adsorbate by finite differences in the DFT code (68 atoms): 372 s on 16 vCPUs (Intel Xeon)."]}